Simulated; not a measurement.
{"formula": "LiC2O2", "space_group": "C2/m", "property": "point defect", "of": {"defect": "C vacancy", "site": ["C", "4i", 0.3603, 0, 0.334]}, "method": {"name": "r²SCAN supercell at one k-point, searched from several starting structures in PBEsol, corrected for its size, and set against HSE06's band edges", "program": "VASP 6.6.1, with our DFT code for the band edges and the permittivity, our DFT code for the search for higher spins, and pydefect 0.10.1 for the correction"}, "notes": ["The remaining notes are on the crystal's structure and ground state.", "The gap in r²SCAN is typically 20 to 30% too narrow, by our tests."], "caution": "Some of these results are doubtful; see the notes after them.", "structure": {"cell": {"a": 7.126, "b": 9.53, "c": 3.294, "beta": 101.2}, "sites": [["Li", "4g", 0, 0.1459, 0], ["C", "4h", 0, 0.3914, 0.5], ["C", "4i", 0.3603, 0, 0.334], ["O", "4h", 0, 0.2597, 0.5], ["O", "4i", 0.1925, 0, 0.1342]], "relaxed_in": "r²SCAN", "starting_structure": "a calculated one from the Materials Project"}, "values": {"host_band_gap_eV": 3.7, "stable_charges": [1, 0, -1], "further_charges_may_be_stable": true, "transition_levels": [{"charges": "+1/0", "above_valence_band_eV": 0.77, "below_conduction_band_eV": 2.93}, {"charges": "0/-1", "above_valence_band_eV": 2.85, "below_conduction_band_eV": 0.85}], "formation_energy_with_fermi_level_at_valence_band_top_eV": {"+1": 0.15, "0": 0.92, "-1": 3.76, "-2": 7.56}, "formation_energy_with_fermi_level_in_mid_gap_eV": 0.92, "growth_for_these_energies": {"favours_the_defect": "most", "chemical_potentials_from_elements_at_0_K_eV": {"C": 0.0}, "in_equilibrium_with": ["the phases into which the crystal would decompose, in its place", "elemental C"]}, "unpaired_electrons": {"+1": 1, "0": 0, "-1": 1}, "capture_of_a_carrier": {"charge_before": -1, "captures": "hole", "zero_phonon_line_eV": 2.84, "relaxation_energy_eV": 1.74, "mean_phonon_energy_meV": 68, "huang_rhys_factor": 25.6, "classical_barrier_to_nonradiative_capture_eV": 0.18, "emission_peak_if_radiative_eV": 1.11, "emission_width_at_300_K_eV": 0.87}}, "ground_state": {"method": "r²SCAN", "program": "our DFT code", "energy_above_hull_meV_per_atom": 294, "magnetic_order": "none"}, "notes_on_the_results": {"notes": ["Charges from +2 to −2 were calculated, in a supercell of 80 atoms whose images lie 9.5 Å apart. There, at one mean-value k-point, away from Γ, VASP relaxed 17 defect structures with PBEsol, and then, with r²SCAN, the best at each charge that the defect held. A relaxation stops, often at its first step in the second functional, once it is predicted to gain under 4 meV more in the first or 8 meV in the second, and that gain is counted. One that runs out of steps may have up to 50 meV left. The size correction (after Kumagai and Oba) uses a static permittivity of 3.7 to 6.2 by axis. Of two sites it is on the one that is lowest at a charge of 0, by 0.10 eV in PBEsol. Its other charges were started only there, and on another site its levels may differ.", "Aligned by the mean electrostatic potential, HSE06's valence-band top lies 0.76 eV below r²SCAN's, and its conduction-band bottom 0.39 eV above r²SCAN's, whose gap is 2.55 eV with the supercell's settings. Unless it is said below, a deep level stays put while those edges move, so its depth changes by that edge's shift.", "At a charge of 0, its nearest O (at first 1.25 Å away) moves about 0.5 Å inwards, and its 2 nearest C (at first 1.47 Å away) move by up to 0.3 Å outwards and 0.4 Å inwards, and one C and one O have formed a bond of 1.28 Å. At a charge of −1, with one unpaired electron and 82% of the atoms' spin on one C and one O, its nearest O (at first 1.25 Å away) moves about 0.3 Å inwards, and its 2 nearest C (at first 1.47 Å away) move by up to 0.3 Å outwards and 0.5 Å inwards, and one C and one O have formed a bond of 1.29 Å. At a charge of +1, with one unpaired electron and 72% of the atoms' spin on two O and one C, one O atom nearby moves 1.3 Å, into the empty site, and then has 2 C at 1.44 Å.", "At a charge of −2 it or the atoms near it can rearrange, but the best such structure that was found seems to miss being stable by 0.10 eV (which isn't settled) where it comes nearest: one Li atom nearby moves 1.3 Å towards the site, and then has 2 O at 1.96 to 2.24 Å and 1 C at 2.22 Å, while one other Li atom moves 1.0 Å towards the site, and one C and one O have formed a bond of 1.30 Å.", "These energies put the crystal 294 meV per atom above its competing phases of other formulas, so it is taken as level with them, which narrows the chemical potentials' range or fixes them.", "Where a closed shell's last filled and first empty orbitals lay close in energy and were at least partly localised, our DFT code relaxed it in r²SCAN both without spin and as a triplet. For the charge of +2, where they lay 0.07 eV apart, the triplet puts a hole into the valence band, and so isn't counted as a state of the defect; its total energy is 0.06 eV higher than the closed shell's. With the true, wider gap the defect might hold such a triplet, so the spin at +2 is unsure in r²SCAN. No state with opposed spins and no net moment was sought.", "At a charge of −1 the defect can capture a hole from the valence-band top, which frees 2.84 eV. The atoms then move, by 4.2 amu^½ Å in mass-weighted distance, and give 1.74 eV to phonons, so the emission peaks at 1.11 eV. Of that relaxation, 0.31 eV is the correction for the cell's size, mostly for the ions' polarisation beyond it. The motion and its forces are only those within the cell. By the forces that set off that motion, the phonons' mean energy is 68 meV, and so the Huang–Rhys factor is 26. That makes the band 0.81 eV wide at half its height in the cold, and 0.87 eV at 300 K. The two states' parabolas cross 0.18 eV up, which is the classical barrier to capture without light. Any error in HSE06's gap passes into these energies. Stiff modes rule the phonons' mean energy, so the Huang–Rhys factor is a lower bound. The hole is taken from its band's edge, though by this method it first traps itself in this crystal, by 0.39 eV, which would lower the zero-phonon line by as much. In our tests in GaN, this method's emission peaks were 0.15 to 0.9 eV too low.", "This method gives each carrier all of its band edge's move from r²SCAN to HSE06, or none of it, though a carrier may really take a part. Carriers that several atoms near the defect share are given none, which may leave the calculated state too low at a charge of +2 and +1. So the energy at a charge of +2 turns on that, and isn't settled.", "These numbers aren't settled, and are only for information. With the Fermi level at the valence-band top, the formation energy came out at 0.68 eV at a charge of +2.", "O₂ is taken as no richer than at 1000 K and 1 bar, and all else is at 0 K. No growth is in equilibrium with so unstable a crystal. Its own atoms' chemical potentials are on average 0.29 eV higher than those that are used, and one element's may be many times that, which would shift the formation energies, but not the levels.", "The size correction reaches 1.7 eV, so the energy at a charge of −2 is less sure. Only the nearest neighbours are listed, so longer bonds may be left out. HSE06 often makes so wide a gap too narrow, by a few tenths of an eV or, in the widest, by over 2 eV, so levels may lie further from one edge or both than is given, and one just inside the true gap may be missed. The edges' error also passes into the formation energies of charged states, and of those with a shallow or localised carrier."], "on_the_method": {"known_error": "This sort of defect wasn't checked systematically, but donors' levels deeper than 0.1 eV were 0.4 eV from measured ones on average, and anion vacancies' 0.6 eV; formation energies were 0.5 eV off for Schottky and Frenkel pairs, nearly all in halides, and a like calculation of neutral oxygen vacancies was 0.8 eV off."}}, "run_times": {"this_property": ["Our DFT code, r²SCAN single point (10 atoms, 96 k-points): 6 s on 4 vCPUs (Intel Xeon).", "Our DFT code, HSE06 single point with band energies (10 atoms, 96 k-points, bands at 2 k-points): 62 s on 16 vCPUs (Intel Xeon).", "Our DFT code, r²SCAN single point with band energies (10 atoms, 175 k-points, bands at 4 k-points): 7 s on 4 vCPUs (Intel Xeon).", "Our DFT code, r²SCAN DFPT Γ-point phonons, permittivity and Born charges with their ground state (10 atoms, 144 k-points, further k-points of its own for the field's response): 14 s on 16 vCPUs (Intel Xeon).", "pydefect, finite-size charge corrections, 18 runs: 2 to 3 s each on 4 vCPUs, summing to 45 s.", "Our DFT code, r²SCAN relaxation of a supercell's atoms, to compare its spins, 2 runs (79 atoms, 1 k-point): 72 s (4 steps) and 4.0 min (spin-polarised, 7 steps) on 4 vCPUs (Intel Xeon).", "Its runs, timed or not, include those on the perfect crystal, and any on an element, but not those behind its hull of competing phases."]}}